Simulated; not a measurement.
{"formula": "Rb2CuCl4·2H2O", "space_group": "P4_2/mnm", "property": "band gap", "method": {"name": "HSE06, without phonons or spin–orbit coupling", "program": "dft", "known_error": "In our tests on nine magnetic oxides of copper, HSE06's gap was always wider than the measured one, by 1.4 eV on average."}, "notes": ["The least direct gap is taken within one spin.", "Excitations within a partly filled d shell can absorb light far below this gap.", "The remaining notes are on the crystal's structure and ground state.", "r²SCAN can choose the wrong magnetic order, or give one to a crystal that really has none."], "structure": {"cell": {"a": 7.62, "c": 8.024}, "sites": [["Rb", "4d", 0, 0.5, 0.25], ["Cu", "2a", 0, 0, 0], ["O", "4e", 0, 0, 0.2437], ["H", "8j", 0.0737, 0.0737, 0.3158], ["Cl", "4f", 0.2098, 0.2098, 0], ["Cl", "4g", 0.2843, 0.7157, 0]], "relaxed_in": "r²SCAN", "starting_structure": "a measured one from the Crystallography Open Database"}, "values": {"band_gap_eV": 3.43, "gap_type": "between opposite spins", "valence_top_at": "Γ", "conduction_bottom_at": "Γ", "least_direct_gap_eV": 3.81, "least_direct_gap_at": "Γ", "sizes_of_the_largest_moments_within_atomic_spheres_μB": {"Cu": 0.74}}, "ground_state": {"method": "r²SCAN", "program": "dft", "energy_above_hull_meV_per_atom": 4, "band_gap_eV": 1.53, "magnetic_order": "ferromagnetic"}, "notes_on_the_results": {"notes": ["The valence top is in the majority spin, and the conduction bottom in the other."]}, "run_times": {"this_property": ["HSE06 single point with band energies (26 atoms, 3×3×3 k-mesh, bands at 5 k-points, spin-polarised): 73 s on 16 vCPUs (AMD EPYC)."]}}